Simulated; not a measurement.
{"formula": "Fr2Hf(BO3)2", "space_group": "R-3m", "property": "electric field gradients and quadrupole couplings", "method": {"name": "r²SCAN", "program": "dft", "known_error": "In our tests on 74 crystals, 83 quadrupole couplings of various elements lay typically 10% from the measured ones, and within 25% four times in five, though small ones can be far off."}, "notes": ["The gradients are for atoms at rest. Vzz is the tensor's principal value of largest size. A coupling is the size of eQVzz/h, for the isotope's tabulated quadrupole moment Q (Stone, IAEA, INDC(NDS)-0833, 2021).", "Spin–orbit coupling is left out, which can move the gradients at and beside Hf. In our tests it moved some heavy elements' by next to nothing, and Bi's in Bi₂Se₃ by over half.", "We haven't compared a gradient at Fr with measurement, so the known error doesn't cover it.", "The remaining notes are on the crystal's structure and ground state.", "Nearly all the compounds of Fr from which the hull is built are copies of like elements' compounds, so a missing competing phase is likelier than usual.", "The gap in r²SCAN is typically 20 to 30% too narrow, by our tests."], "caution": "Some of these results are doubtful; see the notes after them.", "structure": {"cell": {"a": 5.328, "c": 24.575}, "sites": [["Fr", "6c", 0, 0, 0.2247], ["Hf", "3a", 0, 0, 0], ["B", "6c", 0, 0, 0.3806], ["O", "18h", 0.1492, 0.8508, 0.6178]], "relaxed_in": "r²SCAN", "starting_structure": "a guess, made by putting other elements into another crystal's structure, with its cell estimated from like compounds, by learned potentials and a fit to DFT's volumes"}, "values": {"sites": {"Fr": {"Vzz_1e21_V_per_m2": 19.0, "asymmetry": 0.0}, "Hf": {"Vzz_1e21_V_per_m2": 9.24, "asymmetry": 0.0, "isotope": "177Hf", "quadrupole_coupling_size_MHz": 753, "highest_NQR_line_MHz": 161}, "B": {"Vzz_1e21_V_per_m2": 2.68, "asymmetry": 0.0, "Vzz_axis": "along c", "isotope": "11B", "quadrupole_coupling_size_MHz": 2.63, "highest_NQR_line_MHz": 1.32}, "O": {"Vzz_1e21_V_per_m2": -6.64, "asymmetry": 0.8, "isotope": "17O", "quadrupole_coupling_size_MHz": 4.11, "highest_NQR_line_MHz": 1.12}}}, "ground_state": {"method": "r²SCAN", "program": "dft", "energy_above_hull_meV_per_atom": 0, "magnetic_order": "none"}, "notes_on_the_results": {"notes": ["By Löwdin's projections, B's p orbital along the axis of Vzz holds 0.55 electrons, and the two across it 0.64 each on average. These counts move charge from anions to cations, so they compare only between sites with like neighbours, and to about 0.03 electron. In our tests an imbalance of under 0.2 electron followed the gradient poorly.", "Where the asymmetry is near 1, Vzz's sign and axis say little."]}, "run_times": {"this_property": ["r²SCAN single point with electric field gradients (11 atoms, 196 k-points): 17 s on 4 vCPUs (Intel Xeon).", "r²SCAN single point (11 atoms, 196 k-points): 20 s on 4 vCPUs (Intel Xeon).", "Together these used 2.5 vCPU-minutes."]}}